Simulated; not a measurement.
{"formula": "Ti2MnCoRh2Ga2", "space_group": "P-4m2", "property": "electric field gradients and quadrupole couplings", "method": {"name": "r²SCAN", "program": "dft", "known_error": "In our tests on 74 crystals, none a known magnet or with a U, 83 quadrupole couplings lay typically 10% from the measured ones, but small ones can be far off, and in four salts with nearly degenerate d orbitals Fe's Mössbauer splittings were mostly 1.6 to 3 times too large."}, "notes": ["The gradients are for atoms at rest. Vzz is the tensor's principal value of largest size. A coupling is the size of eQVzz/h, for the isotope's tabulated quadrupole moment Q (Stone, IAEA, INDC(NDS)-0833, 2021). A site's number counts its element's sites in the structure's order.", "The gradients are those of the magnetic state, whose order, uneven filling of the orbitals or slight distortion can give a site a gradient or an asymmetry that the structure's symmetry forbids. Where it makes a site's atoms differ, the largest is given. An NQR line leaves out the hyperfine field of that order, which would split it.", "The remaining notes are on the crystal's structure and ground state.", "r²SCAN puts the magnetic metals Cr, Fe and Co too low in energy beside many of their compounds, so one that has been made can seem unstable, most of all where that element is among its competing phases.", "r²SCAN can give a metal moments that are too large, or that the real one lacks, and can choose the wrong order."], "structure": {"cell": {"a": 4.247, "c": 6.115}, "sites": [["Ti", "2g", 0, 0.5, 0.2591], ["Mn", "1a", 0, 0, 0], ["Co", "1c", 0.5, 0.5, 0.5], ["Rh", "1b", 0.5, 0.5, 0], ["Rh", "1d", 0, 0, 0.5], ["Ga", "2g", 0, 0.5, 0.7431]], "relaxed_in": "r²SCAN", "starting_structure": "a calculated one from the Open Quantum Materials Database"}, "values": {"sites": {"Ti": {"Vzz_1e21_V_per_m2": -0.52, "asymmetry": 0.77, "isotope": "49Ti", "quadrupole_coupling_size_MHz": 3.12, "highest_NQR_line_MHz": 0.626}, "Mn": {"Vzz_1e21_V_per_m2": 0.23, "asymmetry": 0.0, "isotope": "55Mn", "quadrupole_coupling_size_MHz": 1.85, "highest_NQR_line_MHz": 0.554}, "Co": {"Vzz_1e21_V_per_m2": -0.12, "asymmetry": 0.0, "isotope": "59Co", "quadrupole_coupling_size_MHz": 1.2, "highest_NQR_line_MHz": 0.258}, "Rh1": {"Vzz_1e21_V_per_m2": 0.21, "asymmetry": 0.0}, "Rh2": {"Vzz_1e21_V_per_m2": 0.67, "asymmetry": 0.0}, "Ga": {"Vzz_1e21_V_per_m2": -0.86, "asymmetry": 0.08, "Vzz_axis": "at right angles to c", "isotope": "69Ga", "quadrupole_coupling_size_MHz": 3.57, "highest_NQR_line_MHz": 1.79}}}, "ground_state": {"method": "r²SCAN", "program": "dft", "energy_above_hull_meV_per_atom": 18, "magnetic_order": "ferrimagnetic"}, "notes_on_the_results": {"notes": ["Among the atoms of Ga, Vzz lies along 2 different directions.", "By Löwdin's projections, Ga's p orbital along the axis of Vzz holds 0.96 electrons, and the two across it 0.94 each on average. These counts move charge from anions to cations, so they compare only between sites with like neighbours, and to about 0.03 electron. In our tests an imbalance of under 0.2 electron followed the gradient poorly.", "At Ti, Mn, Co, Rh1 and Rh2, a coarser mesh of k-points may change the gradient by up to a quarter, or by 0.04 × 10²¹ V/m² where it is small."]}, "run_times": {"this_property": ["r²SCAN single point with electric field gradients, 2 runs (8 atoms, spin-polarised): 49 s (1,694 k-points) and 2.3 min (3,528 k-points) on 16 vCPUs (AMD EPYC).", "r²SCAN single point (8 atoms, 768 k-points, spin-polarised): 2.6 min on 4 vCPUs (AMD EPYC).", "Together these used 60 vCPU-minutes."]}}